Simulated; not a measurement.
{"formula": "Rb5PaO5", "space_group": "C2/c", "property": "spin–orbit splittings at the band edges", "method": {"name": "r²SCAN with spin–orbit coupling", "program": "dft", "known_error": "In our tests on 11 semiconductors with no atom heavier than tellurium, r²SCAN's split-off energies were typically 5% under the measured ones (in Carrier and Wei, arXiv:cond-mat/0403409), while its gaps are usually too narrow, and its spin splittings have had only one test against measurement (Sakano et al., arXiv:1205.3005)."}, "notes": ["The bands, and so the gap, were made self-consistent with spin–orbit coupling, with no atom moved.", "The crystal has an inversion, which with time reversal keeps every level twofold, so no band's spins are split.", "Coordinates of k are in the reciprocal axes of the conventional cell.", "The remaining notes are on the crystal's structure and ground state.", "Few compounds of Pa have been made, so a missing competing phase is likelier than usual.", "Where empty 5f levels set the gap, that in r²SCAN can be far narrower than a hybrid functional's, and we haven't tested it against measurement.", "With spin–orbit coupling a gap in r²SCAN is usually too narrow, so it needn't be nearer the real one than the gap without."], "values": {"r²SCAN_gap_without_the_coupling_eV": 2.1, "r²SCAN_gap_with_the_coupling_eV": 1.92, "valence_top_at": "zone-boundary point k = (0, 1, 0)", "conduction_bottom_at": "Γ", "valence_spin_splitting_meV": 0, "valence_spin_splitting_coefficient_α_eV_Å": 0, "conduction_spin_splitting_meV": 0, "conduction_spin_splitting_coefficient_α_eV_Å": 0}, "structure": {"cell": {"a": 7.581, "b": 11.611, "c": 12.045, "beta": 106.8}, "sites": [["Rb", "4e", 0, 0.0792, 0.25], ["Rb", "8f", 0.129, 0.1277, 0.5519], ["Rb", "8f", 0.1498, 0.3815, 0.0825], ["Pa", "4e", 0, 0.6517, 0.25], ["O", "4e", 0, 0.8354, 0.25], ["O", "8f", 0.1422, 0.3598, 0.621], ["O", "8f", 0.2499, 0.105, 0.1183]], "relaxed_in": "r²SCAN", "starting_structure": "a guess, made by putting other elements into another crystal's structure, and relaxing or resizing it with learned potentials"}, "ground_state": {"method": "r²SCAN", "program": "dft", "energy_above_hull_meV_per_atom": 0, "magnetic_order": "none"}, "notes_on_the_results": {"notes": ["Without the coupling, neither edge is a threefold level that lies clear of the other bands, so no split-off energy is given."]}, "run_times": {"this_property": ["r²SCAN+SOC single point with band energies (22 atoms, 18 k-points, with a search for the band edges over many further k-points): 37 s on 16 vCPUs (Intel Xeon)."]}}